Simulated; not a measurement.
{"formula": "Ba2SrTi2O7", "space_group": "I4/mmm", "property": "band gap under pressure", "method": {"name": "r²SCAN, from cells of slightly less and more volume with the shape and atoms relaxed, at 0 K", "program": "dft", "known_error": "In our tests of r²SCAN on nine mostly stiff crystals without moments, the gap's dE/d ln V was on average 1.0 eV from the measured one and its dE/dP 7 meV per GPa, though a soft crystal's error per GPa can be many times that."}, "notes": ["The remaining notes are on the crystal's structure and ground state.", "The gap in r²SCAN is typically 20 to 30% too narrow, by our tests."], "caution": "Some of these results are doubtful; see the notes after them.", "values": {"gap_slope_with_pressure_meV_per_GPa": 13.7, "gap_slope_with_log_volume_eV": -1.8, "least_direct_gap_slope_with_log_volume_eV": -1.05, "hydrostatic_bulk_modulus_GPa": 131}, "structure": {"cell": {"a": 3.965, "c": 21.178}, "sites": [["Ba", "4e", 0, 0, 0.1826], ["Sr", "2a", 0, 0, 0], ["Ti", "4e", 0, 0, 0.4075], ["O", "2b", 0, 0, 0.5], ["O", "4e", 0, 0, 0.3149], ["O", "8g", 0, 0.5, 0.0908]], "relaxed_in": "r²SCAN", "starting_structure": "a calculated one, made by putting other elements into a structure from the Materials Project or the Crystallography Open Database and relaxing it with the learned potential PET-OMat"}, "ground_state": {"method": "r²SCAN", "program": "dft", "energy_above_hull_meV_per_atom": 10, "band_gap_eV": 2.35, "magnetic_order": "none"}, "notes_on_the_results": {"notes": ["With 2% less and more volume (steps of 0.02 in ln V), and the shape and atoms relaxed, the pressure changes by +2.81 and −2.44 GPa, which is a bulk modulus of 131 GPa. Each 1% of volume changes a by 0.29% and c by 0.43%.", "The r²SCAN gap changes by +35 meV when squeezed and by −37 meV when stretched, so dE/d ln V is −1.80 eV and dE/dP is 13.7 meV per GPa.", "The least direct gap changes by +21 meV when squeezed and by −21 meV when stretched, so its dE/d ln V is −1.05 eV and its dE/dP is 8.0 meV per GPa.", "Its elastic constants didn't settle whether the structure is mechanically stable, and these results are for it with its symmetry kept."]}, "run_times": {"this_property": ["r²SCAN relaxation in a fixed cell, 7 runs (12 atoms, 256 k-points): from 7 s (3 steps) to 14 s (5 steps) on 16 vCPUs (AMD EPYC), summing to 64 s.", "r²SCAN single point with band energies, 3 runs (12 atoms, 64 k-points): from 8 s (bands at 29 k-points) to 10 s (bands at 27 k-points) on 4 vCPUs (AMD EPYC), summing to 27 s.", "Together these used 19 vCPU-minutes."]}}